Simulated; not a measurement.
{"formula": "IrSi3P3", "space_group": "P2_1", "property": "spin–orbit splittings at the band edges", "method": {"name": "r²SCAN with spin–orbit coupling", "program": "dft", "known_error": "In our tests on 11 semiconductors with no atom heavier than tellurium, r²SCAN's split-off energies were typically 5% under the measured ones (in Carrier and Wei, arXiv:cond-mat/0403409), while its gaps are usually too narrow, and its spin splittings have had only one test against measurement (Sakano et al., arXiv:1205.3005)."}, "notes": ["The bands, and so the gap, were made self-consistent with spin–orbit coupling, with no atom moved.", "Coordinates of k are in the reciprocal axes of the conventional cell.", "The remaining notes are on the crystal's structure and ground state.", "The gap in r²SCAN is typically 20 to 30% too narrow, by our tests."], "caution": "The crystal's structure or ground state is in some doubt; see the notes after the results.", "values": {"r²SCAN_gap_without_the_coupling_eV": 1.65, "r²SCAN_gap_with_the_coupling_eV": 1.6, "valence_top_at": "near k = (0, 0.46, 0.17)", "conduction_bottom_at": "near k = (0.42, 0.48, −0.04)", "valence_spin_splitting_meV": 32, "conduction_spin_splitting_meV": 23}, "measured": ["Measured on IrSi3P3 (Cm): smallest direct gap 1.8 eV (powder, diffuse reflectance)."], "structure": {"cell": {"a": 6.078, "b": 5.884, "c": 13.041, "beta": 90.04}, "sites": [["Ir", "2a", 0.0154, 0, 0.12], ["Ir", "2a", 0.4861, 0.9276, 0.6205], ["Si", "2a", 0.0295, 0.8787, 0.8272], ["Si", "2a", 0.1245, 0.8687, 0.5724], ["Si", "2a", 0.13, 0.8931, 0.2852], ["Si", "2a", 0.34, 0.4292, 0.8185], ["Si", "2a", 0.4161, 0.3021, 0.5489], ["Si", "2a", 0.438, 0.4614, 0.0707], ["P", "2a", 0.0596, 0.4788, 0.5705], ["P", "2a", 0.0955, 0.6177, 0.0523], ["P", "2a", 0.1445, 0.5071, 0.3191], ["P", "2a", 0.3681, 0.0424, 0.7883], ["P", "2a", 0.3866, 0.0744, 0.0729], ["P", "2a", 0.4718, 0.0408, 0.3254]], "relaxed_in": "r²SCAN", "starting_structure": "a guess, made by putting other elements into another crystal's structure, and relaxing or resizing it with learned potentials"}, "ground_state": {"method": "r²SCAN", "program": "dft", "energy_above_hull_meV_per_atom": 31, "magnetic_order": "none"}, "notes_on_the_results": {"notes": ["Without the coupling, neither edge is a threefold level that lies clear of the other bands, so no split-off energy is given.", "Spins at the valence edge: the band's two branches lie 32 meV apart. The edge lies 0.092 Å⁻¹ from the zone-boundary point k = (0, 0.5, 0), where time reversal makes them meet, and 17 meV higher than the band there. Near that point they part by 2αk, with α of 0.83 eV Å along [0 1 0] and next to nothing across it. But the edge lies in a direction in which they part far less, so it has been moved by something else, and no linear coefficient describes it.", "Spins at the conduction edge: the band's two branches lie 23 meV apart. The edge lies 0.091 Å⁻¹ from the zone-boundary point k = (0.5, 0.5, 0), where time reversal makes them meet, and 25 meV lower than the band there. That is more than the splitting, so the edge has been moved by something else, and no linear coefficient describes it.", "The remaining notes are on the crystal's structure and ground state.", "The crystal lies 31 meV per atom above another structure of this formula, one from our own calculations in space group Cm."]}, "run_times": {"this_property": ["r²SCAN+SOC single point with band energies (28 atoms, 24 k-points, with a search for the band edges over many further k-points): 2.0 min on 16 vCPUs (AMD EPYC)."]}}